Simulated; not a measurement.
{"series": "Loss of NH2Me from Zr(NH2Me)Z4 as a neutral molecule, in the gas", "what_changes": "the ligand Z, which stays", "about": "These values are gathered from the members' own records, and the series may have further members that aren't given here. A pair of members is compared in the methods that have both. The methods disagree on it if two put it in opposite orders, each by more than any stated margin, and it's otherwise too close to tell if one is within that margin. Signs are counted likewise. A percentage is null where the mean size is within the margin. Agreement between methods doesn't show that they're right.", "quantities": [{"quantity": "the reaction's enthalpy at 298 K, in kJ/mol", "methods_and_checks": ["Single points, in Gaussian bases, on PBE0-D3(BJ) structures, with shared vibrational and spin–orbit terms. CCSD(T) is in a triple-zeta basis, with MP2's correction to quadruple zeta. A member may never have been made. The check that follows covers only the members that are marked as within it. On 25 measured binding enthalpies of neutral ligands (mostly CO on transition metals, and amines and ethers on group 13), ωB97M-V is off by a mean of 13 kJ/mol (12%), and misses the marks that were set beforehand."], "members": [{"member": "ZrF4(NH2Me) (Z = F)", "ωB97M-V": 104.1, "PBE0-D3(BJ)": 99.3, "r²SCAN-D4": 102.1, "ωB97M(2)": 105.4, "CCSD(T)": 108.4}, {"member": "ZrCl4(NH2Me) (Z = Cl)", "ωB97M-V": 106.6, "PBE0-D3(BJ)": 102.8, "r²SCAN-D4": 101.1, "ωB97M(2)": 107.3, "CCSD(T)": 107.5}, {"member": "Zr(NMe2)4(NH2Me) (Z = NMe2, dimethylamido)", "ωB97M-V": 56.6, "PBE0-D3(BJ)": 51.3, "r²SCAN-D4": 50.2, "ωB97M(2)": 54.6, "CCSD(T)": 56.9}, {"member": "Zr(OMe)4(NH2Me) (Z = OMe, methoxo)", "ωB97M-V": 63.8, "PBE0-D3(BJ)": 59.5, "r²SCAN-D4": 63.9, "ωB97M(2)": 64.1, "CCSD(T)": 66.3}], "agreement": {"margin": 4.0, "all methods": {"on_each_member's_sign": {"agree": 4, "disagree": 0}, "on_each_pair's_order": {"agree": 5, "disagree": 0, "too_close_to_tell": 1}}, "PBE0-D3(BJ) against ωB97M-V": {"on_each_member's_sign": {"agree": 4, "disagree": 0}, "on_each_pair's_order": {"agree": 5, "disagree": 0, "too_close_to_tell": 1}, "mean_difference": -4.55, "mean_absolute_difference_as_percent_of_the_mean_size": 5.5, "mean_absolute_difference_in_changes_between_members_as_percent_of_their_mean_size": 2.6}, "r²SCAN-D4 against ωB97M-V": {"on_each_member's_sign": {"agree": 4, "disagree": 0}, "on_each_pair's_order": {"agree": 5, "disagree": 0, "too_close_to_tell": 1}, "mean_difference": -3.45, "mean_absolute_difference_as_percent_of_the_mean_size": 4.2, "mean_absolute_difference_in_changes_between_members_as_percent_of_their_mean_size": 12.1}, "ωB97M(2) against ωB97M-V": {"on_each_member's_sign": {"agree": 4, "disagree": 0}, "on_each_pair's_order": {"agree": 5, "disagree": 0, "too_close_to_tell": 1}, "mean_difference": 0.075, "mean_absolute_difference_as_percent_of_the_mean_size": 1.3, "mean_absolute_difference_in_changes_between_members_as_percent_of_their_mean_size": 5.4}, "CCSD(T) against ωB97M-V": {"on_each_member's_sign": {"agree": 4, "disagree": 0}, "on_each_pair's_order": {"agree": 5, "disagree": 0, "too_close_to_tell": 1}, "mean_difference": 2.0, "mean_absolute_difference_as_percent_of_the_mean_size": 2.4, "mean_absolute_difference_in_changes_between_members_as_percent_of_their_mean_size": 7.1}}}, {"quantity": "the length of the bond that breaks, in Å", "methods_and_checks": ["Relaxed in PBE0-D3(BJ), in the DFT code. On 33 measured gas-phase bond lengths, PBE0-D3(BJ) is off by a mean of 0.009 Å (0.5%), and passes the marks that were set beforehand."], "members": [{"member": "ZrF4(NH2Me) (Z = F)", "PBE0-D3(BJ)": 2.437}, {"member": "ZrCl4(NH2Me) (Z = Cl)", "PBE0-D3(BJ)": 2.419}, {"member": "Zr(NMe2)4(NH2Me) (Z = NMe2, dimethylamido)", "PBE0-D3(BJ)": 2.534}, {"member": "Zr(OMe)4(NH2Me) (Z = OMe, methoxo)", "PBE0-D3(BJ)": 2.45}]}]}